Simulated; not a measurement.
{"formula": "BaCa6O(PO4)4", "space_group": "R-3m", "property": "band gap under pressure", "method": {"name": "r²SCAN, from cells of slightly less and more volume with the shape and atoms relaxed, at 0 K", "program": "dft", "known_error": "In our tests of r²SCAN on nine mostly stiff crystals without moments, the gap's dE/d ln V was on average 1.0 eV from the measured one and its dE/dP 7 meV per GPa, though a soft crystal's error per GPa can be many times that."}, "notes": ["The remaining notes are on the crystal's structure and ground state.", "A measured crystal that otherwise matches it is reported with a distortion to a lower symmetry, which the calculated one lacks.", "The gap in r²SCAN is typically 20 to 30% too narrow, by our tests."], "structure": {"cell": {"a": 7.094, "c": 25.054}, "sites": [["Ba", "3a", 0, 0, 0], ["Ca", "18h", 0.1553, 0.8447, 0.4361], ["P", "6c", 0, 0, 0.1334], ["P", "6c", 0, 0, 0.317], ["O", "3b", 0, 0, 0.5], ["O", "6c", 0, 0, 0.1951], ["O", "6c", 0, 0, 0.3792], ["O", "18h", 0.1174, 0.8826, 0.7048], ["O", "18h", 0.1187, 0.8813, 0.1146]], "relaxed_in": "r²SCAN", "starting_structure": "a measured one from the Crystallography Open Database"}, "values": {"gap_slope_with_pressure_meV_per_GPa": 43.5, "gap_slope_with_log_volume_eV": -4.31, "least_direct_gap_slope_with_log_volume_eV": -4.29, "hydrostatic_bulk_modulus_GPa": 99.1}, "ground_state": {"method": "r²SCAN", "program": "dft", "energy_above_hull_meV_per_atom": 0, "band_gap_eV": 4.99, "magnetic_order": "none"}, "notes_on_the_results": {"notes": ["With 2% less and more volume (steps of 0.02 in ln V), and the shape and atoms relaxed, the pressure changes by +2.08 and −1.89 GPa, which is a bulk modulus of 99.1 GPa. Each 1% of volume changes a by 0.31% and c by 0.39%.", "The r²SCAN gap changes by +86 meV when squeezed and by −87 meV when stretched, so dE/d ln V is −4.31 eV and dE/dP is 43.5 meV per GPa.", "The least direct gap changes by +86 meV when squeezed and by −86 meV when stretched, so its dE/d ln V is −4.29 eV and its dE/dP is 43.3 meV per GPa.", "The remaining notes are on the crystal's structure and ground state.", "The crystal's relaxation began in space group C2/m with 28 atoms in the primitive cell, and ended within 0.03 Å of the higher symmetry of space group R-3m."]}, "run_times": {"this_property": ["r²SCAN relaxation in a fixed cell, 7 runs (28 atoms, 108 k-points): from 14 s (1 step) to 40 s (6 steps) on 16 vCPUs (AMD EPYC), summing to 3.2 min.", "r²SCAN single point with band energies, 3 runs (28 atoms, bands at 35 k-points): from 9 s to 18 s (both of those: 30 k-points) on 16 vCPUs (AMD EPYC), summing to 38 s.", "Together these used 62 vCPU-minutes."]}}